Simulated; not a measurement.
{"formula": "ReO2Br2", "space_group": "I4/mmm", "property": "band gap", "method": {"name": "HSE06, without phonons or spin–orbit coupling", "program": "dft", "known_error": "In our tests HSE06 left no gap in two magnets that are measured to have one of about 1 eV or more."}, "notes": ["The calculation keeps the crystal's symmetry, so it could miss a gap that needs orbitals or charges to order, or atoms to pair.", "Spin–orbit coupling, which is left out, can open a gap in a partly filled 4d or 5d shell.", "An atomic sphere holds only a third to three quarters of a 4d or 5d ion's spin.", "The remaining notes are on the crystal's structure and ground state.", "Without a U, r²SCAN+rVV10 can turn an insulating oxide or halide with moments into a metal.", "r²SCAN+rVV10 can give a metal moments that are too large, or that the real one lacks, and can choose the wrong order."], "caution": "Some of these results are doubtful; see the notes after them.", "structure": {"cell": {"a": 3.72, "c": 15.169}, "sites": [["Re", "2a", 0, 0, 0], ["O", "4c", 0, 0.5, 0], ["Br", "4e", 0, 0, 0.1632]], "relaxed_in": "r²SCAN+rVV10", "starting_structure": "a calculated one from the Open Quantum Materials Database"}, "values": {"band_gap_eV": 0.0, "sizes_of_the_largest_moments_within_atomic_spheres_μB": {"Re": 0.28, "Br": 0.11}}, "ground_state": {"method": "r²SCAN+rVV10", "program": "dft", "energy_above_hull_meV_per_atom": 0, "band_gap_eV": 0.0, "band_gap_with_spin_orbit_eV": 0.0, "magnetic_order": "antiferromagnetic"}, "notes_on_the_results": {"notes": ["HSE06's state is the lower of two that were found with the d or f orbitals filled differently, by 1 meV per atom."]}, "run_times": {"this_property": ["HSE06 single point with band energies, 2 runs (10 atoms, 98 k-points, bands at 4 k-points, spin-polarised): 24 to 49 s each on 16 vCPUs (Intel Xeon).", "PBEsol+U single point, 2 runs (10 atoms, 16 k-points, spin-polarised): 5 to 6 s each on 4 vCPUs (Intel Xeon).", "PBEsol+U search for the lowest filling of the orbitals (10 atoms, 16 k-points, spin-polarised, light settings): 2.1 min on 4 vCPUs (Intel Xeon).", "PBEsol+U single point (10 atoms, 16 k-points, spin-polarised): 5 s on 4 vCPUs (Intel Xeon).", "Together these used 29 vCPU-minutes."]}}